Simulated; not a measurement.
{"reaction": "PCl2(OSiMe3) → PCl2 + OSiMe3", "what": "Loss of OSiMe3 from dichloro(trimethylsiloxy)phosphine as a radical, in the gas", "ligands": {"OSiMe3": "trimethylsiloxo"}, "about": "Each species is calculated as one uncharged molecule in vacuum, in its lowest form found, whatever its form in a real solid, liquid or vapour. Molecules are chosen to fill series, and some have never been made.", "series": ["Loss of OSiMe3 from MCl2(OSiMe3) as a radical, in the gas", "Loss of X from PCl2X as a radical, in the gas", "Loss of OSiMe3 from P(OSiMe3)Z2 as a radical, in the gas"], "method": {"program": "The DFT code, in Gaussian basis sets, with all electrons and scalar relativity (X2C).", "structures": "Shapes, conformers and spins were searched with the learned potential OrbMol-v2. The lowest few of each spin were then relaxed in PBE0-D3(BJ), which also gave the harmonic vibrations. That used x2c-TZVPPall on C and H, and the energies' basis on other atoms.", "energies": "Single points on those structures, each with a search for lower electronic states, in x2c-TZVPPall (quadruple zeta from K on) with added diffuse functions, and with no counterpoise correction. Open shells are unrestricted, and so is a singlet where that lowers it. Each species has the spin that is lowest in ωB97M-V, which is the main method. ωB97M(2) is a double hybrid.", "CCSD(T)": "On restricted Hartree–Fock orbitals, in x2c-TZVPPall, plus MP2's change on going to x2c-QZVPPall with added diffuse functions. Hf to Hg instead have cc-pwCVTZ-PP and cc-pwCVQZ-PP, with core potentials. The valence is correlated, with any shells just under it, and the rest is frozen. It isn't extrapolated to a complete basis.", "thermal_terms": "An ideal gas at 1 bar, of rigid rotors with PBE0-D3(BJ)'s unscaled harmonic vibrations. The entropy of modes under about 100 cm⁻¹ is damped by Grimme's formula. Only one conformer counts, so entropies and free energies of floppy molecules are rough. All the methods share these terms, and the spin–orbit shift.", "charges_and_bond_orders": "Intrinsic charges and spin populations come from the DFT code's own form of intrinsic atomic orbitals, and bond orders are Wiberg–Mayer indices in similar orbitals.", "spin_orbit_coupling": "Only degenerate radicals' first-order lowering is counted, from their PBE0 orbitals, or for a free atom from the DFT code's built-in PBE atom."}, "check_against_measurements": "This reaction counts as unchecked, as the check had too few cases like it. On 36 measured main-group bond enthalpies (nearly all to H, halogens or alkyls, and none of them to Ga or In), ωB97M-V is off by a mean of 10 kJ/mol (3.1%), and passes the marks that were set beforehand.", "check_of_the_search": "Of 139 random reactions that were searched again, with 2.5 times the effort and other random starts, 0 of 263 species and 2 of 32 saddles came out over 4 kJ/mol lower. The largest fall in a barrier was 41 kJ/mol (13%). The reaction enthalpies moved by a mean of 0.1 kJ/mol (0.04%). That leaves out 1 whose repeat hadn't ended.", "products_less_reactants": {"enthalpy_at_298_K_kJ_per_mol": {"ωB97M-V": 432.7, "PBE0-D3(BJ)": 411.4, "r²SCAN-D4": 402.2, "ωB97M(2)": 435.1, "CCSD(T)": 431.8}, "agreement": "The 5 values agree on its sign. They span 33 kJ/mol, or 8% of ωB97M-V's.", "its_parts_kJ_per_mol": {"ωB97M-V electronic energy": 442.8, "spin–orbit shift": -0.7, "PBE0-D3(BJ) zero-point energy": -11.1, "heating to 298 K": 1.8}, "PBE0-D3(BJ)_entropy_at_298_K_J_per_mol_K": 187, "ωB97M-V_Gibbs_energy_at_1_bar_kJ_per_mol": {"298 K": 377, "500 K": 337, "700 K": 298}, "D3(BJ)_dispersion's_part_of_PBE0's_value_kJ_per_mol": 17.7}, "the_broken_bond_in_PBE0-D3(BJ)": {"ligand": "OSiMe3", "distances_Å": {"P–O": 1.573}, "bond_order": 0.94, "relaxed_force_constant_N_per_m": 538, "ligand's_intrinsic_charge_e": -0.34, "ligand's_Bader_charge_e": -0.74, "electronic_energy_to_part_the_unrelaxed_fragments_kJ_per_mol": 429, "their_relaxation_afterwards_kJ_per_mol": {"the rest": -6, "the ligand": -3}}, "ceilings_on_the_rate": {"method": "A rough ceiling, as no path was searched: the equilibrium constant, times the rate at which the two products would rejoin if every collision of hard spheres 5 Å across did so, and at most kT/h. A barrier to rejoining, a change of spin or the need to line up makes the real rate lower, perhaps by powers of ten. It's the forward rate alone, in the high-pressure limit, so a small molecule at a reactor's pressure can be far slower, and a surface far faster. The rates aren't checked against measurements, and an error of 10 kJ/mol changes one 8-fold at 300 °C. The methods share their entropies, whose error can be tenfold too, and isn't in the spread.", "200 °C": {"log10_of_the_rate_per_s": {"ωB97M-V": -28.1, "PBE0-D3(BJ)": -25.7, "r²SCAN-D4": -24.7, "ωB97M(2)": -28.3, "CCSD(T)": -28.0}, "spread_across_methods_in_powers_of_ten": 3.6, "in_ωB97M-V": {"set_by": "the products' parting", "ΔH_kJ_per_mol": 431, "log10_of_the_prefactor_of_exp(−ΔH/RT)_per_s": 19.5}}, "300 °C": {"log10_of_the_rate_per_s": {"ωB97M-V": -19.7, "PBE0-D3(BJ)": -17.8, "r²SCAN-D4": -16.9, "ωB97M(2)": -19.9, "CCSD(T)": -19.6}, "spread_across_methods_in_powers_of_ten": 3.0, "in_ωB97M-V": {"set_by": "the products' parting", "ΔH_kJ_per_mol": 430, "log10_of_the_prefactor_of_exp(−ΔH/RT)_per_s": 19.5}}, "400 °C": {"log10_of_the_rate_per_s": {"ωB97M-V": -13.9, "PBE0-D3(BJ)": -12.2, "r²SCAN-D4": -11.5, "ωB97M(2)": -14.0, "CCSD(T)": -13.8}, "spread_across_methods_in_powers_of_ten": 2.6, "in_ωB97M-V": {"set_by": "the products' parting", "ΔH_kJ_per_mol": 429, "log10_of_the_prefactor_of_exp(−ΔH/RT)_per_s": 19.4}}}, "species": [{"species": "PCl2(OSiMe3)", "name": "dichloro(trimethylsiloxy)phosphine", "formula": "C3H9Cl2OPSi", "spin": "singlet", "starts_relaxed": {"by the learned potential": 32, "by DFT, until clearly higher": 2}, "in_PBE0-D3(BJ)": {"bonds_to_the_centre": [{"ligand": "Cl", "count": 2, "distances_Å": {"P–Cl": 2.085}, "bond_order": 0.87, "relaxed_force_constant_N_per_m": 207, "ligand's_intrinsic_charge_e": -0.3}, {"ligand": "OSiMe3", "count": 1, "distances_Å": {"P–O": 1.573}, "bond_order": 0.94, "relaxed_force_constant_N_per_m": 538, "ligand's_intrinsic_charge_e": -0.34}], "angles_degrees": {"Cl–P–Cl": [99], "Cl–P–O": [102]}, "centre's_charge_e": {"intrinsic": 0.95, "Bader": 1.88}, "dipole_moment_D": 2.93, "highest_filled_level_eV": -7.66, "orbital_gap_eV": 6.93, "zero_point_energy_kJ_per_mol": 314.1, "entropy_at_298_K_J_per_mol_K": 468, "strongest_harmonic_infrared_bands_[cm⁻¹,km/mol]": [[468, 145], [489, 67], [869, 415], [1041, 580], [1281, 130]], "atoms_Å": "P 0.000 0.000 0.000; Cl 0.428 0.010 -2.040; Cl -0.562 2.003 0.211; C -3.584 -2.370 -0.574; Si -3.019 -0.608 -0.413; C -3.884 0.278 0.971; C -3.148 0.314 -2.020; O -1.387 -0.740 0.043; H -3.021 -2.890 -1.352; H -4.643 -2.410 -0.840; H -3.450 -2.912 0.364; H -4.957 0.339 0.773; H -3.746 -0.246 1.918; H -3.501 1.293 1.083; H -2.727 1.317 -1.937; H -4.200 0.410 -2.301; H -2.627 -0.208 -2.823"}}, {"species": "PCl2", "name": "phosphorus dichloride", "formula": "Cl2P", "spin": "doublet", "⟨S²⟩_in_ωB97M-V": 0.753, "starts_relaxed": {"by the learned potential": 8, "by DFT, until clearly higher": 3}, "in_PBE0-D3(BJ)": {"bonds_to_the_centre": [{"ligand": "Cl", "count": 2, "distances_Å": {"P–Cl": 2.034}, "bond_order": 1.05, "relaxed_force_constant_N_per_m": 269, "ligand's_intrinsic_charge_e": -0.21}], "angles_degrees": {"Cl–P–Cl": [102]}, "centre's_charge_e": {"intrinsic": 0.42, "Bader": 1.13}, "centre's_intrinsic_spin_population": 0.84, "dipole_moment_D": 0.57, "highest_filled_level_eV": -6.64, "orbital_gap_eV": 3.46, "zero_point_energy_kJ_per_mol": 7.6, "entropy_at_298_K_J_per_mol_K": 287, "strongest_harmonic_infrared_bands_[cm⁻¹,km/mol]": [[207, 1], [524, 145], [534, 38]], "atoms_Å": "P 0.000 0.000 0.000; Cl -0.631 -0.293 1.912; Cl 1.690 -1.129 -0.078"}}, {"species": "OSiMe3", "name": "trimethylsiloxyl radical", "formula": "C3H9OSi", "smiles": "C[Si](C)(C)[O]", "spin": "doublet", "⟨S²⟩_in_ωB97M-V": 0.754}], "run_times": ["search over shapes, conformers and spins, with the learned potential OrbMol-v2, 3 runs (3 to 17 atoms): 11 to 113 s each on 4 vCPUs (AMD EPYC).", "PBE0-D3(BJ) relaxations and vibrations, in the DFT code (17 atoms): 104 s on 8 vCPUs (AMD EPYC).", "single points in four functionals, with PBE0's charges and bond orders, in the DFT code (17 atoms): 60 s on 8 vCPUs (AMD EPYC).", "PBE0-D3(BJ) relaxations and vibrations, in the DFT code, 2 runs (3 to 14 atoms): 29 to 65 s each on 4 vCPUs (AMD EPYC).", "single points in four functionals, with PBE0's charges and bond orders, in the DFT code, 2 runs (3 to 14 atoms): 11 to 90 s each on 4 vCPUs (AMD EPYC).", "CCSD(T) in a triple-zeta basis, and MP2 in a quadruple-zeta one, in the DFT code, 2 runs (14 to 17 atoms): 172 to 312 s each on 16 vCPUs (AMD EPYC).", "CCSD(T) in a triple-zeta basis, and MP2 in a quadruple-zeta one, in the DFT code (3 atoms): 9 s on 4 vCPUs (AMD EPYC).", "PBE0-D3(BJ) single points of the two unrelaxed fragments, in the DFT code (14 atoms): 8 s on 4 vCPUs (AMD EPYC)."]}